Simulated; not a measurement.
{"formula": "MoCoPt6", "space_group": "C2/m", "property": "magnetic ground state among collinear orders", "method": {"name": "r²SCAN", "program": "dft", "known_error": "On metals of V to Ni other than oxides and halides in our tests, it told rightly whether a magnet has a net moment or is an antiferromagnet in 82 of 96, made strong magnets' net moments 14% too large on average, and gave moments to 13 of 22 that have no magnetic order. Its competing phases and elements may have used any of our builds. Put on one zero, their energies agreed within 0.13 meV per atom in nine of ten, but about one magnetic run in fifty ended in another state."}, "notes": ["The moments are spins alone, and a site's is that within a sphere whose radius is about 0.4 of its atom's shortest bond.", "A label such as Pt1 counts that element's sites, in the structure's order.", "The values with spin–orbit coupling rest on a further run, with no atom moved and the spins started along c. All the others leave it out.", "The polarisation is averaged over about 0.1 eV.", "Moments that are too large can reverse the polarisation's sign, as they do in iron.", "r²SCAN puts the magnetic metals Cr, Fe and Co too low in energy beside many of their compounds, so one that has been made can seem unstable, most of all where that element is among its competing phases.", "In our tests r²SCAN made most magnetic metals' net moments too large, a few by over half. A weak moment can be several times too large, and even a large one may not be real."], "caution": "Some of these results are doubtful; see the notes after them.", "structure": {"cell": {"a": 8.82, "b": 3.875, "c": 7.744, "beta": 116.08}, "sites": [["Mo", "2a", 0, 0, 0], ["Co", "2c", 0, 0, 0.5], ["Pt", "4i", 0.2499, 0, 0.3767], ["Pt", "4i", 0.2501, 0, 0.8744], ["Pt", "4i", 0.4989, 0, 0.7516]], "relaxed_in": "r²SCAN", "starting_structure": "a calculated one from the Alexandria database"}, "values": {"magnetic_order": "ferromagnetic", "kind_of_order_is_decided_in_this_method": true, "net_moment_μB_per_formula_unit": 2.34, "magnetisation_T": 0.23, "site_moments_μB": {"Mo": -0.16, "Co": 2.26, "Pt1": 0.11, "Pt2": 0.04, "Pt3": 0.04}, "spin_polarisation_at_fermi_level_percent": 4, "with_spin_orbit": {"sizes_of_spin_moments_μB": {"Mo": 0.14, "Co": 2.25}, "net_spin_moment_μB_per_formula_unit": 2.34}, "without_it_on_the_same_k_points": {"sizes_of_spin_moments_μB": {"Mo": 0.17, "Co": 2.26}, "net_spin_moment_μB_per_formula_unit": 2.33}, "list_of_orders": [{"order": "parallel spins", "energy_meV_per_magnetic_atom": 0}, {"order": "spins opposed in none of the Co–Co pairs at 3.88 Å, none at 4.82 Å and 1/4 at 7.29 Å", "energy_meV_per_magnetic_atom": 10.8}, {"order": "spins opposed in none of the Co–Co pairs at 3.88 Å, none at 4.82 Å and half at 7.29 Å", "energy_meV_per_magnetic_atom": 21}, {"order": "spins opposed in none of the Co–Co pairs at 3.88 Å, all at 4.82 Å and all at 7.29 Å", "energy_meV_per_magnetic_atom": 24}, {"order": "spins opposed in all of the Co–Co pairs at 3.88 Å, half at 4.82 Å and half at 7.29 Å", "energy_meV_per_magnetic_atom": 53}]}, "ground_state": {"method": "r²SCAN", "program": "dft", "energy_above_hull_meV_per_atom": 18}, "notes_on_the_results": {"notes": ["By their coarse meshes of k-points, the list's energies can be several meV off.", "This is the lowest state found from nine collinear starts. The list's distances and energies, per Co, are from rougher runs with fewer k-points, on the structure relaxed from parallel spins. With the two compared states relaxed and with the full k-points, the best other state of short period (spins opposed in none of the pairs at 3.88 Å, none at 4.82 Å and half at 7.29 Å) lies 22 meV per Co higher. An order that turns over less often, as with two layers up and two down, or unevenly, as with one spin in four, lies closer to parallel spins, at +11.4 meV per Co with the full k-points, but isn't counted as the best other state. The list leaves out further states, from +30 up."]}}